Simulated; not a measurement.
{"formula": "RbGdTeS", "space_group": "R3m", "property": "relaxed structure and formation energy", "method": {"name": "r²SCAN+rVV10", "program": "dft"}, "notes": ["A learned potential took the relaxation's first steps, and DFT finished it. No distortion of lower symmetry was looked for, except any that an order of spins or orbitals brings, so the crystal may be unstable against one.", "The values with spin–orbit coupling rest on a further run, with no atom moved and the spins started along c. All the others leave it out.", "The hull is built from a list of measured and predicted phases of these elements, in the same method. Most of those were relaxed by a learned potential and then loosely by DFT, which in a few left the potential's cell as it was.", "Our list of phases has no other structure of this formula, so none was compared.", "Its gap is called direct or indirect in the zone of the magnetic cell, which is 4 times as large as the crystal's primitive cell and folds its bands.", "The gap in r²SCAN+rVV10 is typically 20 to 30% too narrow, by our tests.", "With spin–orbit coupling a gap in r²SCAN+rVV10 is usually too narrow, so it needn't be nearer the real one than the gap without.", "r²SCAN+rVV10 can choose the wrong magnetic order, or give one to a crystal that really has none."], "structure": {"cell": {"a": 4.287, "c": 24.212}, "sites": [["Rb", "3a", 0, 0, 0], ["Gd", "3a", 0, 0, 0.4847], ["Te", "3a", 0, 0, 0.2278], ["S", "3a", 0, 0, 0.7616]], "relaxed_in": "r²SCAN+rVV10", "before_relaxation": {"source": "a calculated one from the Open Quantum Materials Database", "space_group": "R3m", "cell": {"a": 4.313, "c": 24.481}, "sites": [["Rb", "3a", 0, 0, 0], ["Gd", "3a", 0, 0, 0.4848], ["Te", "3a", 0, 0, 0.2274], ["S", "3a", 0, 0, 0.7624]]}}, "values": {"formation_energy_eV_per_atom": -1.852, "energy_above_hull_meV_per_atom": 34, "cohesive_energy_eV_per_atom": 4.53, "band_gap_eV": 1.64, "gap_is_direct": true, "least_direct_gap_eV": 1.64, "density_g_per_cm3": 5.2, "volume_Å3_per_atom": 32.12, "magnetic_order": "antiferromagnetic", "kind_of_order_is_decided_in_this_method": true, "net_moment_μB_per_formula_unit": 0.0, "formation_energy_with_spin_orbit_eV_per_atom": -1.849, "band_gap_with_spin_orbit_eV": 1.42, "dimensions_of_bonding": 3, "is_polar": true, "nearest_neighbours_Å": {"Gd–S": 2.83, "Gd–Te": 3.09, "Rb–S": 3.38}, "neighbours": {"Rb": "3 S at 3.38 Å and 3 Te at 3.56 Å [RbS₃Te₃ octahedron, angles 74 to 104°]", "Gd": "3 S at 2.83 Å and 3 Te at 3.09 Å [GdS₃Te₃ octahedron, angles 86 to 99°]", "Te": "3 Gd at 3.09 Å and 3 Rb at 3.56 Å", "S": "3 Gd at 2.83 Å and 3 Rb at 3.38 Å"}, "lowest_mixture_of_other_formulas": [{"formula": "RbGdS2", "space_group": "R-3m", "share_of_atoms": 0.5, "formation_energy_eV_per_atom": -2.139, "structure_is_from": "the Materials Project"}, {"formula": "RbGdTe2", "space_group": "R-3m", "share_of_atoms": 0.5, "formation_energy_eV_per_atom": -1.633, "structure_is_by_analogy": true}], "energy_above_that_mixture_meV_per_atom": 34}, "notes_on_the_results": {"notes": ["Through its 3 Te and 3 S, Gd shares edges with 6 Gd. That count leaves out Rb.", "The formation energy is relative to bcc Rb, ferromagnetic hcp Gd, trigonal Te and orthorhombic S₈."], "on_the_method": {"known_error": "On compounds with a large volume per atom in our tests, it missed measured formation enthalpies by 0.06 eV per atom and volumes by 1.7% on average. Its competing phases and elements may have used any of our builds. Put on one zero, their energies agreed within 0.13 meV per atom in nine of ten, but about one magnetic run in fifty ended in another state."}}, "run_times": {"relaxation_and_ground_state": ["The learned potential PET-OMat, first guess at the structure, which DFT may not use (4 atoms): 10 s on 4 vCPUs (AMD EPYC).", "r²SCAN+rVV10 single point, 11 runs (spin-polarised): from 9 s (4 atoms, 49 k-points, light settings) to 37 s (4 atoms, 512 k-points) on 4 vCPUs (Intel Xeon), summing to 3.4 min.", "r²SCAN+rVV10 single point, 2 runs (spin-polarised): 21 s (8 atoms, 256 k-points) and 53 s (16 atoms, 128 k-points) on 16 vCPUs (Intel Xeon).", "r²SCAN+rVV10 relaxation (4 atoms, 81 k-points, spin-polarised, 5 steps): 23 s on 4 vCPUs (Intel Xeon).", "r²SCAN+rVV10 single point with band energies, 3 runs (16 atoms, spin-polarised): from 26 s (16 k-points, bands at 12 k-points) to 1.9 min (128 k-points, bands at 27 k-points) on 16 vCPUs, summing to 3.3 min.", "r²SCAN+rVV10+SOC single point with band energies, 2 runs (16 atoms, 16 k-points): 45 s (bands at 12 k-points) and 71 s (with a search for the band edges over many further k-points) on 16 vCPUs (Intel Xeon).", "Together these used 2.0 vCPU-hours."]}}